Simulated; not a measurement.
{"formula": "Cs2NiAtO6", "space_group": "C2/m", "property": "refractive index and optical absorption", "method": {"name": "r²SCAN+U by independent particles, moved to HSE06's gap, without excitons, local fields, phonons or spin–orbit coupling", "program": "dft", "known_error": "We have no test on magnets, and in our tests on 54 other crystals with direct gaps over 1.2 eV, it missed the refractive index measured below the gap by 3% on average."}, "notes": ["The onsets share the error of HSE06's gap. In our tests on 44 magnetic insulators of 3d metals, HSE06 missed the measured gap, mostly an edge of absorption, by 0.7 eV on average, and was usually too wide.", "The remaining notes are on the crystal's structure and ground state.", "Nearly all the compounds of At from which the hull is built are copies of like elements' compounds, so a missing competing phase is likelier than usual.", "Spin–orbit coupling, left out unless a result names it, is strong in At. In our r²SCAN tests it raised four astatides' formation energies by 0.2 eV per At atom, lowered KAtF₄'s by as much, and narrowed the astatides' gaps by up to 0.9 eV.", "In our tests on oxides, the gap in r²SCAN with a U missed measured ones by 0.5 eV on average, and was about as often too wide as too narrow.", "r²SCAN+U can choose the wrong magnetic order, or give one to a crystal that really has none.", "With a U, an order of the d orbitals can distort a crystal far more than it really does."], "caution": "Some of these results are doubtful; see the notes after them.", "values": {"refractive_index_at_long_wavelengths": 1.91, "electronic_permittivity": 3.66, "refractive_index_at_589_nm": 1.99, "refractive_index_at_589_nm_by_polarisation": {"at 13° from a": 1.85, "along b": 1.88, "at 11° from c": 2.21}, "birefringence_at_long_wavelengths": 0.3, "birefringence_at_589_nm": 0.362, "abbe_number": 14, "onset_of_direct_absorption_at_1_per_μm_eV": 3.2, "onset_above_band_gap_eV": 0.44, "onset_of_direct_absorption_at_10_per_μm_eV": 3.64, "direct_absorption_at_589_nm_per_μm": 0, "efficiency_of_an_ideal_solar_cell_0.5_μm_thick_by_direct_absorption_percent": 3.0}, "structure": {"cell": {"a": 11.314, "b": 6.443, "c": 5.332, "beta": 91.67}, "sites": [["Cs", "4i", 0.3285, 0, 0.8118], ["Ni", "2a", 0, 0, 0], ["At", "2c", 0, 0, 0.5], ["O", "4i", 0.143, 0, 0.2962], ["O", "8j", 0.0599, 0.1989, 0.7704]], "relaxed_in": "r²SCAN+U (U = 2.4 eV on Ni)", "starting_structure": "a guess, made by putting other elements into another crystal's structure, with its cell estimated from like compounds, by learned potentials and a fit to DFT's volumes"}, "ground_state": {"method": "r²SCAN+U", "program": "dft", "energy_above_hull_meV_per_atom": 142, "magnetic_order": "antiferromagnetic"}, "notes_on_the_results": {"notes": ["Every transition is moved up by 1.41 eV, which makes the least direct gap 2.81 eV, as in HSE06. The band gap in HSE06 is 2.76 eV, and without phonons nothing is absorbed between the two.", "The transition across r²SCAN+U's least direct gap is forbidden or nearly so: its Kane energy 2|p|²/m is under 0.01 eV. The first transition at that point whose mean Kane energy is 1 eV or more lies 2.51 eV higher.", "Direct absorption that is under 1 per μm, but can still matter in a thick piece, begins at the least direct gap of 2.81 eV.", "Some polarisation reaches 1 per μm at 3.11 eV, and at 3.32 eV all of them do, a spread of 0.21 eV. The first polarisation lies at 18° from a and the last at 37° from a, 56° apart.", "Up to 10 eV, the mean ε₂, smoothed by 0.1 eV, has 6 peaks, of which the lowest in energy and the most prominent are 2.8 at 3.8 eV, 4.0 at 5.2 eV, 2.0 at 6.8 eV and 4.5 at 8.6 eV.", "Sunlight (AM1.5G) offers 3.4 mA/cm² above the band gap of 2.76 eV, of which a film 500 nm thick on a mirror, with no reflection at its front, absorbs 1.3 by direct transitions. With only the radiative loss of a perfect absorber with that gap, a film's efficiency would be 3.0%. That is as uncertain as the absorption near the edge.", "The shift exceeds the gap that it corrects, so the strength of the absorption near the edge is uncertain. Where that absorption is strong, the index is uncertain too, even at long wavelengths. In a magnet one shift for all transitions is crude, and those within an ion's own shell, which colour many such crystals, are missing. If p, d or f levels of At form a band edge, spin–orbit coupling mixes them, which can brighten a weak or forbidden transition, though not one that parity forbids, and can shrink the spread between polarisations.", "The remaining notes are on the crystal's structure and ground state.", "The crystal's relaxation began in space group P-3m1 with 10 atoms in the primitive cell, and didn't keep that symmetry."]}, "run_times": {"this_property": ["HSE06 single point with band energies (20 atoms, 24 k-points, bands at 4 k-points, spin-polarised): 73 s on 16 vCPUs (Intel Xeon).", "r²SCAN+U single point with independent-particle optics, 2 runs (20 atoms, 96 k-points, spin-polarised): 24 s (1 k-point for the optics, 38 empty bands) and 26 min (86 empty bands, k·p interpolation between the k-points) on 16 vCPUs.", "Together these used 7.2 vCPU-hours."]}}